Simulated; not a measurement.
{"material": "amorphous C₅₈H₃₇Si₅ at 2.459 g/cm³", "family": "covalent amorphous films", "design": {"base": "C", "second": "Si", "second_percent": 5, "third": "H", "third_percent": 37, "fourth": null, "fourth_percent": 0, "packing": 98}, "nominal_atomic_percent": {"C": 58.0, "H": 37.0, "Si": 5.0}, "method": "One cell of this glass, which learned potentials quenched from the melt and DFT then relaxed. One cell's values scatter about the glass's. Springs hindered gas molecules from forming while it was hot, and where there is Si they also hinder any O from bonding to C or H. The density is an input. So fast a quench leaves far more dangling bonds than a real film has, and the composition may really crystallise or unmix. VASP then calculated the cells in r²SCAN+rVV10 at one k-point, without spin. A cell counts as relaxed if no force is over 0.15 eV/Å. A learned potential proposes how the ions follow a strain or a field, and directions in which it slides are pinned. That can leave one cell's modulus a fifth too high. The moduli are Voigt's averages, an upper bound. Neighbours are counted within 0.4 Å of the sum of their covalent radii but not across four-membered rings, and their means are over the atoms other than hydrogen. The mean bond length averages each kind of bond's median, and leaves out bonds to hydrogen. The formation energy is from the elements' crystals and molecules, whose runs had their own cutoff and k-meshes, with no correction. The electrons' responses are plain r²SCAN's. The spectrum is of independent electrons on a finer mesh, with the empty bands raised by HSE06's shift. The index is at 633 nm, from ε∞ in a finite field, with that spectrum's dispersion. A defect's absorption can pull a cell's index below √ε∞.", "check_against_measurements": {"summary": "Against measurements on deposited films, at their measured densities, this method's mean error, and its root-mean-square error in a change, were: Young's modulus 15% high and 31% (9 cases, and 4 with no value); index 31% high and 76% (10 cases, and 7 with no value); dielectric constant κ 4% low and 23% (13 cases, and 1 with no value). Over amorphous materials of all sorts, they were 1% high and 2% for 50 bond lengths, and 1% high and 13% for 53 coordination numbers. The index did no better than predicting no change. No formation energy or thermal conductivity was compared.", "properties": {"Young's modulus": {"bar": "missed, with an error in a change of 31%, against a bar of 22% and 143% for predicting no change", "least_change_taken_as_resolved": "37%"}, "dielectric constant κ": {"bar": "missed, with an error in a change of 23%, against a bar of 15% and 40% for predicting no change", "least_change_taken_as_resolved": "27%"}, "mean bond length": {"bar": "missed, with an error in a change of 2.7% among films, against a bar of 2% and 22% for predicting no change", "least_change_taken_as_resolved": "4%"}, "mean coordination number": {"bar": "missed, with an error in a change of 13% (15% among films), against a bar of 10% and 69% for predicting no change", "least_change_taken_as_resolved": "17%"}}, "failed": {"refractive index": "an error in a change of 76%, against a bar of 3.5% and 18% for predicting no change"}}, "atoms_in_the_cell": {"C": 79, "H": 50, "Si": 7}, "density_g_per_cm3": 2.459, "youngs_modulus_gpa": 292.895, "mean_coordination": 3.698, "mean_bond_length_angstrom": 1.568, "formation_energy_ev_per_atom": 0.293, "pressure_gpa": 20.297, "bulk_modulus_gpa": 209.586, "shear_modulus_gpa": 115.578, "failures": [], "structure_from_the_learned_potential": {"cubic_cell_side_angstrom": 9.312, "positions_angstrom": {"C": [[3.56, 5.605, 8.526], [3.442, 8.281, 4.789], [4.705, 6.718, 3.61], [5.28, 2.669, 0.056], [5.177, 2.399, 1.621], [6.768, 8.473, 3.021], [4.683, 8.628, 5.619], [8.842, 5.771, 6.37], [3.975, 7.833, 3.496], [2.224, 3.227, 1.827], [3.326, 1.239, 6.538], [6.582, 4.364, 3.544], [3.504, 5.791, 5.642], [1.304, 5.37, 1.664], [8.298, 3.476, 5.117], [3.221, 5.195, 7.11], [3.283, 3.411, 5.643], [6.748, 4.552, 6.476], [4.604, 3.672, 2.137], [8.487, 0.925, 4.949], [9.249, 3.37, 2.748], [3.171, 2.354, 7.712], [8.567, 6.41, 5.024], [8.741, 2.137, 5.746], [8.241, 1.117, 3.512], [2.827, 7.789, 9.003], [6.72, 2.236, 9.033], [3.661, 8.589, 2.329], [5.63, 6.874, 7.114], [8.417, 8.994, 5.481], [2.808, 9.274, 9.048], [6.906, 1.94, 3.494], [1.768, 2.098, 8.407], [9.205, 1.861, 2.596], [5.562, 4.594, 2.681], [8.023, 4.65, 0.177], [5.407, 6.059, 2.496], [2.939, 1.442, 4.136], [4.174, 1.984, 8.729], [4.15, 0.575, 9.117], [7.95, 8.812, 6.886], [1.063, 3.912, 1.979], [4.072, 6.981, 8.968], [2.766, 5.488, 2.013], [8.035, 4.551, 6.173], [8.141, 9.031, 2.894], [4.919, 6.242, 5.008], [0.024, 3.987, 4.158], [8.651, 1.92, 7.294], [5.138, 7.658, 8.195], [9.302, 5.518, 4.043], [1.671, 0.656, 8.626], [7.389, 2.086, 0.987], [2.14, 5.713, 8.08], [8.74, 1.589, 1.158], [9.227, 8.101, 3.344], [1.78, 7.116, 8.317], [2.471, 0.127, 4.682], [6.046, 5.443, 7.421], [6.125, 3.389, 5.761], [7.211, 2.2, 7.769], [3.199, 4.571, 4.777], [0.521, 2.774, 7.839], [6.563, 2.219, 2.06], [3.335, 4.1, 1.874], [4.154, 9.293, 6.839], [5.014, 9.128, 8.059], [3.201, 3.681, 6.942], [6.215, 2.171, 6.661], [5.347, 7.329, 5.879], [2.062, 0.566, 6.048], [0.567, 9.221, 8.231], [6.219, 8.65, 1.565], [2.698, 7.051, 5.363], [6.944, 3.239, 4.418], [8.785, 0.47, 7.62], [0.634, 7.782, 8.128], [9.067, 7.833, 4.817], [3.673, 2.046, 5.282]], "H": [[5.27, 3.745, 9.219], [6.387, 1.285, 6.051], [6.9, 9.032, 6.88], [5.307, 9.311, 5.045], [5.598, 5.413, 5.038], [9.043, 4.928, 0.325], [6.458, 6.33, 2.62], [0.177, 3.419, 8.625], [1.749, 9.039, 6.626], [7.156, 5.246, 3.75], [1.021, 5.793, 4.255], [5.252, 2.059, 7.138], [0.604, 5.585, 6.429], [2.247, 4.607, 4.275], [3.273, 6.232, 1.431], [3.541, 1.42, 3.248], [6.172, 8.97, 3.768], [1.242, 1.233, 5.987], [3.381, 8.582, 7.097], [7.489, 6.424, 4.89], [0.496, 2.283, 5.615], [8.582, 8.043, 0.402], [3.802, 4.762, 9.152], [7.616, 4.21, 1.065], [6.837, 7.467, 3.388], [1.413, 4.952, 8.308], [2.866, 5.85, 3.021], [0.853, 8.602, 3.153], [2.012, 6.84, 4.557], [0.872, 1.415, 2.731], [0.832, 3.441, 7.041], [7.939, 3.969, 8.673], [8.063, 6.377, 1.678], [4.722, 2.004, 5.037], [1.241, 5.505, 0.594], [0.801, 8.454, 1.302], [0.125, 1.903, 0.416], [6.109, 1.323, 3.905], [5.983, 0.288, 8.055], [5.109, 3.631, 5.56], [2.057, 2.037, 3.932], [3.923, 4.473, 3.995], [0.984, 3.706, 4.58], [2.103, 7.304, 6.224], [1.609, 9.108, 4.155], [0.723, 7.836, 5.3], [2.337, 2.163, 1.918], [8.302, 3.751, 2.384], [1.922, 2.598, 0.05], [5.193, 4.89, 7.758]], "Si": [[4.78, 0.448, 1.534], [5.482, 7.048, 0.916], [9.283, 6.414, 2.482], [2.248, 8.449, 1.361], [7.971, 9.163, 1.09], [7.007, 6.016, 8.941], [8.38, 7.115, 7.591]]}}, "structure_relaxed_by_dft": {"cubic_cell_side_angstrom": 9.312, "positions_angstrom": {"C": [[3.55, 5.594, 8.522], [3.44, 8.279, 4.796], [4.709, 6.714, 3.616], [5.293, 2.674, 0.071], [5.188, 2.402, 1.642], [6.767, 8.503, 3.007], [4.683, 8.628, 5.626], [8.839, 5.78, 6.365], [3.971, 7.83, 3.505], [2.238, 3.238, 1.791], [3.321, 1.233, 6.555], [6.598, 4.363, 3.546], [3.496, 5.79, 5.63], [1.3, 5.385, 1.656], [8.316, 3.481, 5.121], [3.203, 5.191, 7.111], [3.294, 3.405, 5.644], [6.75, 4.543, 6.471], [4.61, 3.681, 2.142], [8.486, 0.923, 4.948], [9.276, 3.364, 2.753], [3.157, 2.353, 7.726], [8.584, 6.408, 5.015], [8.742, 2.133, 5.755], [8.268, 1.12, 3.505], [2.806, 7.781, 9.01], [6.729, 2.257, 9.044], [3.675, 8.582, 2.328], [5.638, 6.85, 7.113], [8.4, 8.99, 5.463], [2.806, 9.272, 9.02], [6.934, 1.948, 3.502], [1.752, 2.106, 8.411], [9.235, 1.854, 2.594], [5.58, 4.595, 2.68], [8.04, 4.698, 0.165], [5.432, 6.065, 2.504], [2.922, 1.445, 4.145], [4.166, 1.996, 8.747], [4.138, 0.583, 9.109], [7.944, 8.814, 6.867], [1.069, 3.915, 1.954], [4.048, 6.978, 8.95], [2.769, 5.501, 2.01], [8.04, 4.554, 6.173], [8.149, 9.043, 2.883], [4.907, 6.23, 5.017], [0.052, 3.988, 4.162], [8.644, 1.928, 7.302], [5.123, 7.652, 8.181], [0.012, 5.514, 4.038], [1.658, 0.653, 8.641], [7.413, 2.138, 1.001], [2.114, 5.694, 8.093], [8.751, 1.6, 1.161], [9.227, 8.096, 3.328], [1.744, 7.102, 8.329], [2.461, 0.124, 4.69], [6.029, 5.417, 7.42], [6.136, 3.375, 5.747], [7.202, 2.201, 7.773], [3.201, 4.562, 4.767], [0.503, 2.785, 7.845], [6.583, 2.246, 2.072], [3.341, 4.112, 1.865], [4.156, 9.283, 6.852], [5.019, 9.118, 8.069], [3.193, 3.676, 6.94], [6.207, 2.166, 6.662], [5.354, 7.325, 5.884], [2.063, 0.551, 6.063], [0.534, 9.218, 8.254], [6.245, 8.667, 1.528], [2.686, 7.054, 5.375], [6.966, 3.235, 4.421], [8.772, 0.472, 7.63], [0.6, 7.765, 8.15], [9.061, 7.835, 4.799], [3.673, 2.036, 5.295]], "H": [[5.28, 3.757, 9.25], [6.37, 1.266, 6.064], [6.889, 9.028, 6.869], [5.314, 0.004, 5.058], [5.595, 5.405, 5.034], [9.063, 4.992, 0.27], [6.483, 6.332, 2.616], [0.154, 3.419, 8.642], [1.759, 9.018, 6.64], [7.165, 5.245, 3.758], [1.049, 5.8, 4.226], [5.241, 2.071, 7.133], [0.602, 5.596, 6.447], [2.248, 4.587, 4.264], [3.283, 6.229, 1.409], [3.52, 1.433, 3.25], [6.166, 9.021, 3.735], [1.246, 1.226, 6.02], [3.387, 8.565, 7.109], [7.502, 6.417, 4.867], [0.503, 2.255, 5.605], [8.581, 7.945, 0.468], [3.829, 4.764, 9.158], [7.655, 4.267, 1.072], [6.816, 7.503, 3.397], [1.395, 4.924, 8.324], [2.877, 5.86, 3.024], [0.853, 8.596, 3.139], [1.972, 6.855, 4.591], [0.902, 1.395, 2.716], [0.82, 3.464, 7.053], [7.935, 4.002, 8.667], [7.994, 6.329, 1.748], [4.723, 1.985, 5.037], [1.239, 5.525, 0.59], [0.814, 8.412, 1.267], [0.144, 1.919, 0.428], [6.129, 1.326, 3.901], [5.988, 0.281, 8.068], [5.124, 3.62, 5.528], [2.039, 2.049, 3.949], [3.931, 4.465, 3.984], [1.003, 3.696, 4.606], [2.115, 7.303, 6.259], [1.601, 9.104, 4.152], [0.721, 7.885, 5.28], [2.356, 2.169, 1.875], [8.318, 3.738, 2.4], [1.895, 2.602, 0.057], [5.178, 4.84, 7.731]], "Si": [[4.785, 0.459, 1.531], [5.443, 7.066, 0.944], [9.261, 6.407, 2.468], [2.263, 8.433, 1.36], [8.01, 9.154, 1.065], [6.982, 6.039, 8.928], [8.35, 7.125, 7.563]]}}, "run_times": ["melt and quenches on learned NEPs in LAMMPS, and an anneal on PET-MAD-S 1.6, 6 runs (134 to 136 atoms): 8,979 to 10,119 s each on 4 vCPUs (AMD EPYC).", "r²SCAN+rVV10 relaxation in VASP, 6 runs (134 to 136 atoms): 430 to 1,567 s each on 16 vCPUs (AMD EPYC, Intel Xeon).", "r²SCAN response to a field in VASP (135 atoms): 925 s on 16 vCPUs (Intel Xeon).", "r²SCAN+rVV10 force constants in VASP (135 atoms): 558 s on 16 vCPUs (Intel Xeon).", "r²SCAN+rVV10 elastic constants in VASP, 6 runs (134 to 136 atoms): 525 to 1,120 s each on 16 vCPUs (AMD EPYC, Intel Xeon).", "HSE06 levels in VASP, 4 runs (134 to 136 atoms): 105 to 432 s each on 16 vCPUs (AMD EPYC, Intel Xeon).", "r²SCAN optical spectrum in VASP, 4 runs (134 to 136 atoms): 303 to 414 s each on 16 vCPUs (AMD EPYC, Intel Xeon).", "r²SCAN response to a field in VASP, with no result, 3 runs: 42 to 67 s each on 16 vCPUs (AMD EPYC, Intel Xeon)."]}